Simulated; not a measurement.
{"formula": "KTa(AsO4)2", "space_group": "C2/m", "property": "refractive index and optical absorption", "method": {"name": "r²SCAN by independent particles, moved to HSE06's gap, without excitons, local fields, phonons or spin–orbit coupling", "program": "dft", "known_error": "In our tests on 54 crystals with direct gaps over 1.2 eV, it missed the refractive index measured below the gap by 3% on average, while Abbe numbers were about a quarter too high, and absorption near the edge was often only half the measured."}, "notes": ["The onsets share the error of HSE06's gap. In our tests on 35 oxides of early transition metals to which it gave over 4 eV, HSE06's gap was always wider than the measured one, mostly an edge of absorption, by 1.0 eV on average.", "Coordinates of k are in the reciprocal axes of the conventional cell.", "The remaining notes are on the crystal's structure and ground state.", "In a wide-gap oxide of Ti, V, Nb, Ta, Mo or W, the gap in r²SCAN is typically 0 to 15% below the measured edge of absorption, by our tests."], "values": {"refractive_index_at_long_wavelengths": 1.74, "electronic_permittivity": 3.02, "refractive_index_at_589_nm": 1.77, "refractive_index_at_589_nm_by_polarisation": {"along b": 1.75, "perpendicular to the bc plane": 1.76, "along c": 1.79}, "birefringence_at_long_wavelengths": 0.04, "birefringence_at_589_nm": 0.04, "abbe_number": 36, "onset_of_direct_absorption_at_1_per_μm_eV": 4.91, "onset_above_band_gap_eV": 0.29, "onset_of_direct_absorption_at_10_per_μm_eV": 5.7, "direct_absorption_at_589_nm_per_μm": 0, "efficiency_of_an_ideal_solar_cell_0.5_μm_thick_by_direct_absorption_percent": 0.0}, "structure": {"cell": {"a": 8.63, "b": 5.472, "c": 8.08, "beta": 93.88}, "sites": [["K", "2a", 0, 0, 0], ["Ta", "2c", 0, 0, 0.5], ["As", "4i", 0.3652, 0, 0.7134], ["O", "4i", 0.2227, 0, 0.5561], ["O", "4i", 0.3091, 0, 0.901], ["O", "8j", 0.0232, 0.2518, 0.3273]], "relaxed_in": "r²SCAN", "starting_structure": "a calculated one, made by putting other elements into a structure from the Materials Project or the Crystallography Open Database and relaxing it with the learned potential PET-OMat"}, "ground_state": {"method": "r²SCAN", "program": "dft", "energy_above_hull_meV_per_atom": 2, "magnetic_order": "none"}, "notes_on_the_results": {"notes": ["Every transition is moved up by 1.17 eV, which makes the least direct gap 4.66 eV, as in HSE06. The band gap in HSE06 is 4.62 eV, and without phonons nothing is absorbed between the two.", "The transition across r²SCAN's least direct gap, at the zone-boundary point k = (1, 0, 0), is forbidden or nearly so: its Kane energy 2|p|²/m is under 0.01 eV. The first transition at that point whose mean Kane energy is 1 eV or more lies 1.59 eV higher.", "Some polarisation reaches 1 per μm at 4.77 eV, and at 5.53 eV all of them do, a spread of 0.76 eV. The first polarisation lies at 39° from a and the last at 43° from c, 82° apart.", "Up to 12 eV, the mean ε₂, smoothed by 0.1 eV, has 5 peaks, of which the lowest in energy and the most prominent are 3.5 at 6.7 eV, 3.5 at 7.3 eV, 2.7 at 8.9 eV and 2.5 at 11.1 eV."]}, "run_times": {"this_property": ["HSE06 single point with band energies (12 atoms, 30 k-points, bands at 4 k-points): 13 s on 16 vCPUs (Intel Xeon).", "r²SCAN single point with independent-particle optics (12 atoms, 96 k-points, 48-point k-mesh for the optics, 95 bands, k·p interpolation between the k-points): 81 s on 4 vCPUs (Intel Xeon).", "r²SCAN single point with independent-particle optics (12 atoms, 96 k-points, 1 k-point for the optics, 26 empty bands): 32 s on 4 vCPUs (Intel Xeon).", "Together these used 11 vCPU-minutes."]}}